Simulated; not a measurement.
{"formula": "ScTaSi2O8", "space_group": "I-4m2", "property": "infrared spectrum", "method": {"name": "r²SCAN, from the harmonic vibrations at Γ and the Born charges", "program": "dft", "known_error": "In our tests of r²SCAN on 200 measured infrared and Raman lines of 41 crystals, half of the frequencies were within 1.6% and nine in ten within 7%, soft ones worst, but no intensity was compared with a measurement."}, "notes": ["By symmetry, the optical modes are 4A1 + 2B1, seen in Raman spectra alone; 7B2 + 9E, seen in both Raman and infrared spectra; and 2A2, seen in neither.", "Only a few kinds of bond are examined in naming a mode's motion, so it may also stretch others.", "The lines are at their harmonic, transverse frequencies. Stability away from Γ wasn't calculated. Intensities are areas, averaged over directions and for a mole of the formula as it's written. A relative one has the largest as 100, and is null where symmetry forbids the line. Brackets give the direction of the field that is absorbed. Only the main shares of the kinetic energy are given.", "The values leave out spin–orbit coupling.", "The remaining notes are on the crystal's structure and ground state.", "In a wide-gap oxide of Ti, V, Nb, Ta, Mo or W, the gap in r²SCAN is typically 0 to 15% below the measured edge of absorption, by our tests."], "structure": {"cell": {"a": 6.485, "c": 5.909}, "sites": [["Sc", "2a", 0, 0, 0], ["Ta", "2c", 0, 0.5, 0.25], ["Si", "2b", 0, 0, 0.5], ["Si", "2d", 0, 0.5, 0.75], ["O", "8i", 0.1928, 0, 0.6751], ["O", "8i", 0.3187, 0, 0.0613]], "relaxed_in": "r²SCAN", "starting_structure": "a calculated one from the Alexandria database"}, "values": {"infrared_active_lines": 16, "strongest_line_cm-1": 869, "its_intensity_km_per_mol": 5386, "total_intensity_km_per_mol": 12894, "highest_polar_longitudinal_frequency_cm-1": 1120, "lines": [{"frequency_cm-1": 142, "symmetry": "A2", "relative_intensity": null, "raman_active": false, "kinetic_energy": "O 100%", "motion": "turns SiO₄ groups"}, {"frequency_cm-1": 210, "symmetry": "B2 (∥ c)", "relative_intensity": 0, "raman_active": true, "kinetic_energy": "Sc 46%, Ta 43%"}, {"frequency_cm-1": 214, "symmetry": "E (⊥ c)", "relative_intensity": 0, "raman_active": true, "kinetic_energy": "O 66%, Si 18%"}, {"frequency_cm-1": 214, "symmetry": "E (⊥ c)", "relative_intensity": 0, "raman_active": true, "kinetic_energy": "O 49%, Ta 26%, Sc 17%"}, {"frequency_cm-1": 267, "symmetry": "B1", "relative_intensity": null, "raman_active": true, "kinetic_energy": "O 100%", "motion": "bends SiO₄ groups"}, {"frequency_cm-1": 271, "symmetry": "A2", "relative_intensity": null, "raman_active": false, "kinetic_energy": "O 100%", "motion": "turns SiO₄ groups"}, {"frequency_cm-1": 275, "symmetry": "E (⊥ c)", "relative_intensity": 46, "raman_active": true, "kinetic_energy": "O 55%, Sc 22%"}, {"frequency_cm-1": 313, "symmetry": "B2 (∥ c)", "relative_intensity": 31, "raman_active": true, "kinetic_energy": "O 53%, Sc 34%", "motion": "stretches Sc–O"}, {"frequency_cm-1": 381, "symmetry": "E (⊥ c)", "relative_intensity": 7, "raman_active": true, "kinetic_energy": "O 48%, Sc 36%", "motion": "stretches Sc–O"}, {"frequency_cm-1": 387, "symmetry": "E (⊥ c)", "relative_intensity": 4, "raman_active": true, "kinetic_energy": "O 91%", "motion": "turns SiO₄ groups"}, {"frequency_cm-1": 414, "symmetry": "B2 (∥ c)", "relative_intensity": 0, "raman_active": true, "kinetic_energy": "O 65%, Si 33%", "motion": "shifts SiO₄ groups"}, {"frequency_cm-1": 427, "symmetry": "B1", "relative_intensity": null, "raman_active": true, "kinetic_energy": "O 100%", "motion": "bends SiO₄ groups"}, {"frequency_cm-1": 427, "symmetry": "A1", "relative_intensity": null, "raman_active": true, "kinetic_energy": "O 100%", "motion": "bends SiO₄ groups"}, {"frequency_cm-1": 432, "symmetry": "E (⊥ c)", "relative_intensity": 1, "raman_active": true, "kinetic_energy": "O 58%, Si 39%", "motion": "bends SiO₄ groups"}, {"frequency_cm-1": 551, "symmetry": "E (⊥ c)", "relative_intensity": 0, "raman_active": true, "kinetic_energy": "O 71%, Si 26%", "motion": "bends SiO₄ groups"}, {"frequency_cm-1": 574, "symmetry": "A1", "relative_intensity": null, "raman_active": true, "kinetic_energy": "O 100%", "motion": "bends SiO₄ groups"}, {"frequency_cm-1": 599, "symmetry": "B2 (∥ c)", "relative_intensity": 6, "raman_active": true, "kinetic_energy": "O 50%, Si 41%", "motion": "bends SiO₄ groups"}, {"frequency_cm-1": 644, "symmetry": "B2 (∥ c)", "relative_intensity": 3, "raman_active": true, "kinetic_energy": "O 67%, Si 32%", "motion": "bends SiO₄ groups"}, {"frequency_cm-1": 869, "symmetry": "E (⊥ c)", "relative_intensity": 100, "raman_active": true, "kinetic_energy": "O 63%, Si 37%", "motion": "stretches Si–O antisymmetrically"}, {"frequency_cm-1": 937, "symmetry": "E (⊥ c)", "relative_intensity": 0, "raman_active": true, "kinetic_energy": "O 68%, Si 32%", "motion": "stretches Si–O antisymmetrically"}, {"frequency_cm-1": 953, "symmetry": "A1", "relative_intensity": null, "raman_active": true, "kinetic_energy": "O 100%", "motion": "stretches Si–O symmetrically"}, {"frequency_cm-1": 958, "symmetry": "B2 (∥ c)", "relative_intensity": 29, "raman_active": true, "kinetic_energy": "O 63%, Si 37%", "motion": "stretches Si–O antisymmetrically"}, {"frequency_cm-1": 993, "symmetry": "A1", "relative_intensity": null, "raman_active": true, "kinetic_energy": "O 100%", "motion": "stretches Si–O symmetrically"}, {"frequency_cm-1": 1048, "symmetry": "B2 (∥ c)", "relative_intensity": 11, "raman_active": true, "kinetic_energy": "O 64%, Si 36%", "motion": "stretches Si–O antisymmetrically"}]}, "ground_state": {"method": "r²SCAN", "program": "dft", "energy_above_hull_meV_per_atom": 35, "magnetic_order": "none"}, "notes_on_the_results": {"notes": ["The Born charges, as means over directions and each element's atoms, are 3.97 for Sc, 6.12 for Ta, 3.70 for Si and −2.19 for O. A line's dipole needn't follow from the mean Born charges, since their principal values run from 2.71 to 4.72 for Si and from −3.85 to −1.10 for O."]}, "run_times": {"this_property": ["r²SCAN DFPT Γ-point phonons, permittivity and Born charges with their ground state (12 atoms, 72 k-points, further k-points of its own for the field's response): 15 s on 16 vCPUs (AMD EPYC)."]}}